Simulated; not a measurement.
{"material": "amorphous C₅₆B₄₄ at 2.977 g/cm³", "family": "covalent amorphous films", "design": {"base": "B", "second": "C", "second_percent": 56, "third": null, "third_percent": 0, "fourth": null, "fourth_percent": 0, "packing": 100}, "nominal_atomic_percent": {"B": 44.0, "C": 56.0}, "method": "One cell of this glass, which learned potentials quenched from the melt and DFT then relaxed. One cell's values scatter about the glass's. Springs hindered gas molecules from forming while it was hot, and where there is Si they also hinder any O from bonding to C or H. The density is an input. So fast a quench leaves far more dangling bonds than a real film has, and the composition may really crystallise or unmix. VASP then calculated the cells in r²SCAN+rVV10 at one k-point, without spin. A cell counts as relaxed if no force is over 0.15 eV/Å. A learned potential proposes how the ions follow a strain or a field, and directions in which it slides are pinned. That can leave one cell's modulus a fifth too high. The moduli are Voigt's averages, an upper bound. Neighbours are counted within 0.4 Å of the sum of their covalent radii but not across four-membered rings, and their means are over the atoms other than hydrogen. The mean bond length averages each kind of bond's median, and leaves out bonds to hydrogen. The formation energy is from the elements' crystals and molecules, whose runs had their own cutoff and k-meshes, with no correction. The electrons' responses are plain r²SCAN's. The spectrum is of independent electrons on a finer mesh, with the empty bands raised by HSE06's shift. The index is at 633 nm, from ε∞ in a finite field, with that spectrum's dispersion. A defect's absorption can pull a cell's index below √ε∞.", "check_against_measurements": {"summary": "Against measurements on deposited films, at their measured densities, this method's mean error, and its root-mean-square error in a change, were: Young's modulus 15% high and 31% (9 cases, and 4 with no value); index 31% high and 76% (10 cases, and 7 with no value); dielectric constant κ 4% low and 23% (13 cases, and 1 with no value). Over amorphous materials of all sorts, they were 1% high and 2% for 50 bond lengths, and 1% high and 13% for 53 coordination numbers. The index did no better than predicting no change. No formation energy or thermal conductivity was compared.", "properties": {"Young's modulus": {"bar": "missed, with an error in a change of 31%, against a bar of 22% and 143% for predicting no change", "least_change_taken_as_resolved": "37%"}, "dielectric constant κ": {"bar": "missed, with an error in a change of 23%, against a bar of 15% and 40% for predicting no change", "least_change_taken_as_resolved": "27%"}, "mean bond length": {"bar": "missed, with an error in a change of 2.7% among films, against a bar of 2% and 22% for predicting no change", "least_change_taken_as_resolved": "4%"}, "mean coordination number": {"bar": "missed, with an error in a change of 13% (15% among films), against a bar of 10% and 69% for predicting no change", "least_change_taken_as_resolved": "17%"}}, "failed": {"refractive index": "an error in a change of 76%, against a bar of 3.5% and 18% for predicting no change"}}, "atoms_in_the_cell": {"B": 44, "C": 56}, "density_g_per_cm3": 2.977, "youngs_modulus_gpa": 546.575, "mean_coordination": 4.4, "mean_bond_length_angstrom": 1.616, "formation_energy_ev_per_atom": 0.492, "pressure_gpa": 18.006, "bulk_modulus_gpa": 344.067, "shear_modulus_gpa": 221.243, "failures": [], "structure_from_the_learned_potential": {"cubic_cell_side_angstrom": 8.62, "positions_angstrom": {"B": [[2.75, 4.803, 0.688], [1.948, 1.753, 8.605], [6.451, 7.613, 4.906], [3.188, 7.563, 0.463], [1.351, 4.607, 3.482], [0.734, 5.406, 7.041], [0.343, 8.589, 7.356], [2.67, 1.129, 2.2], [6.834, 2.111, 4.16], [2.274, 4.762, 5.923], [2.242, 0.613, 5.193], [3.848, 4.58, 3.625], [0.212, 3.644, 8.284], [4.543, 0.118, 6.508], [8.012, 0.859, 3.955], [2.767, 3.491, 1.725], [1.851, 2.163, 5.883], [7.613, 6.577, 2.572], [7.884, 4.401, 4.243], [1.249, 8.093, 5.992], [3.43, 1.603, 6.201], [6.86, 4.866, 0.574], [6.17, 6.876, 3.322], [2.678, 4.005, 7.611], [4.862, 3.863, 6.192], [0.793, 2.062, 7.324], [7.763, 6.623, 0.685], [7.0, 3.002, 7.799], [0.817, 2.894, 4.424], [1.411, 6.294, 5.839], [1.432, 7.079, 7.566], [5.324, 6.336, 8.232], [5.244, 6.357, 4.712], [6.785, 0.728, 2.781], [0.796, 8.024, 1.537], [3.623, 7.634, 3.58], [0.612, 1.035, 5.906], [1.012, 5.43, 0.964], [5.963, 4.301, 2.728], [8.055, 3.131, 5.52], [0.307, 7.136, 3.663], [6.589, 1.938, 0.54], [5.014, 3.613, 0.318], [6.535, 7.977, 1.014]], "C": [[7.764, 1.433, 5.432], [2.716, 5.975, 4.976], [1.98, 0.61, 3.532], [5.742, 4.858, 5.281], [0.554, 2.023, 2.034], [3.008, 7.167, 7.616], [0.498, 4.582, 2.21], [0.083, 0.812, 1.199], [4.763, 2.234, 2.445], [5.028, 2.249, 1.045], [4.827, 6.202, 1.188], [7.685, 5.677, 6.659], [8.299, 3.106, 7.014], [3.718, 3.031, 2.914], [4.105, 6.155, 7.264], [3.669, 4.837, 6.763], [3.757, 6.965, 5.027], [0.298, 7.121, 5.203], [5.402, 1.515, 4.587], [3.477, 3.17, 4.32], [5.5, 4.801, 1.315], [3.624, 0.244, 1.29], [0.743, 0.881, 8.489], [6.077, 1.695, 7.501], [5.247, 1.05, 3.135], [7.648, 3.478, 0.654], [8.568, 5.481, 3.291], [6.718, 7.397, 8.191], [0.719, 1.578, 3.466], [0.692, 6.881, 0.497], [4.837, 0.94, 7.751], [1.377, 4.626, 8.319], [4.41, 1.106, 0.426], [2.731, 6.667, 2.71], [5.553, 3.315, 7.468], [7.623, 7.076, 5.949], [8.236, 3.289, 2.034], [5.436, 7.344, 2.007], [5.286, 4.99, 3.902], [7.456, 8.147, 7.076], [6.783, 0.809, 6.411], [3.242, 6.254, 1.294], [7.207, 0.75, 1.3], [6.894, 5.865, 7.967], [4.37, 2.479, 5.249], [1.559, 7.779, 2.882], [4.485, 8.417, 2.547], [2.135, 3.521, 4.907], [1.91, 2.265, 1.433], [2.588, 5.493, 3.586], [7.402, 7.991, 3.547], [7.16, 4.762, 5.553], [2.508, 2.448, 7.339], [5.706, 0.326, 5.487], [3.888, 7.399, 6.439], [7.165, 3.387, 3.185]]}}, "structure_relaxed_by_dft": {"cubic_cell_side_angstrom": 8.62, "positions_angstrom": {"B": [[2.734, 4.805, 0.684], [1.921, 1.784, 8.601], [6.469, 7.608, 4.872], [3.212, 7.565, 0.502], [1.334, 4.584, 3.528], [0.7, 5.455, 7.09], [0.334, 8.607, 7.347], [2.664, 1.095, 2.181], [6.809, 2.018, 4.059], [2.323, 4.766, 5.929], [2.268, 0.622, 5.187], [3.896, 4.624, 3.642], [0.198, 3.662, 8.297], [4.605, 0.076, 6.522], [8.058, 0.83, 3.959], [2.764, 3.49, 1.742], [1.861, 2.149, 5.869], [7.612, 6.549, 2.566], [7.912, 4.305, 4.324], [1.304, 8.066, 5.996], [3.484, 1.627, 6.248], [6.804, 4.815, 0.543], [6.053, 6.658, 3.339], [2.684, 3.99, 7.638], [4.916, 3.867, 6.202], [0.773, 1.978, 7.296], [7.755, 6.62, 0.707], [7.022, 2.974, 7.781], [0.873, 2.878, 4.365], [1.397, 6.314, 5.852], [1.463, 7.108, 7.605], [5.291, 6.354, 8.278], [5.215, 6.357, 4.816], [6.803, 0.628, 2.795], [0.813, 8.019, 1.545], [3.629, 7.629, 3.58], [0.64, 0.973, 5.869], [1.03, 5.41, 1.009], [5.946, 4.24, 2.735], [8.227, 2.933, 5.54], [0.291, 7.154, 3.678], [6.585, 1.891, 0.515], [5.053, 3.586, 0.312], [6.495, 7.956, 1.04]], "C": [[7.777, 1.412, 5.406], [2.718, 5.985, 4.999], [2.004, 0.599, 3.523], [5.778, 4.959, 5.315], [0.545, 1.995, 2.028], [3.006, 7.178, 7.679], [0.51, 4.533, 2.218], [0.07, 0.786, 1.195], [4.758, 2.223, 2.453], [5.019, 2.22, 1.043], [4.796, 6.16, 1.182], [7.699, 5.702, 6.72], [8.313, 3.094, 7.019], [3.715, 3.021, 2.92], [4.111, 6.182, 7.28], [3.707, 4.854, 6.783], [3.748, 6.99, 5.036], [0.3, 7.128, 5.215], [5.399, 1.521, 4.624], [3.504, 3.207, 4.323], [5.479, 4.753, 1.331], [3.653, 0.221, 1.289], [0.762, 0.839, 8.514], [6.111, 1.656, 7.511], [5.249, 1.068, 3.176], [7.648, 3.458, 0.672], [8.541, 5.444, 3.331], [6.734, 7.397, 8.229], [0.743, 1.552, 3.449], [0.67, 6.845, 0.52], [4.815, 0.982, 7.698], [1.376, 4.615, 8.315], [4.403, 1.105, 0.419], [2.726, 6.671, 2.728], [5.611, 3.383, 7.479], [7.604, 7.086, 5.956], [8.243, 3.264, 2.04], [5.42, 7.276, 2.039], [5.349, 5.081, 3.875], [7.463, 8.143, 7.093], [6.799, 0.787, 6.422], [3.214, 6.246, 1.315], [7.181, 0.72, 1.298], [6.872, 5.875, 7.999], [4.415, 2.549, 5.307], [1.559, 7.777, 2.87], [4.501, 8.4, 2.558], [2.155, 3.549, 4.896], [1.92, 2.254, 1.44], [2.589, 5.489, 3.612], [7.355, 7.908, 3.503], [7.165, 4.885, 5.58], [2.497, 2.456, 7.333], [5.731, 0.306, 5.481], [3.93, 7.389, 6.44], [7.17, 3.353, 3.201]]}}, "run_times": ["melt and quenches on learned NEPs in LAMMPS, and an anneal on PET-MAD-S 1.6, 6 runs (100 atoms): 3,444 to 10,691 s each on 4 vCPUs (AMD EPYC, Intel Xeon).", "r²SCAN+rVV10 relaxation in VASP, 6 runs (100 atoms): 291 to 800 s each on 16 vCPUs (AMD EPYC, Intel Xeon).", "r²SCAN response to a field in VASP, 3 runs (100 atoms): 370 to 783 s each on 16 vCPUs (AMD EPYC, Intel Xeon).", "r²SCAN+rVV10 force constants in VASP, with no result, 2 runs: 164 to 336 s each on 16 vCPUs (AMD EPYC, Intel Xeon).", "r²SCAN+rVV10 elastic constants in VASP, 5 runs (100 atoms): 418 to 1,608 s each on 16 vCPUs (AMD EPYC, Intel Xeon).", "HSE06 levels in VASP, 4 runs (100 atoms): 47 to 64 s each on 16 vCPUs (AMD EPYC, Intel Xeon).", "r²SCAN optical spectrum in VASP, 4 runs (100 atoms): 152 to 222 s each on 16 vCPUs (AMD EPYC, Intel Xeon).", "r²SCAN+rVV10 elastic constants in VASP, with no result: 300 s on 16 vCPUs (AMD EPYC).", "r²SCAN response to a field in VASP, with no result: 2,059 s on 16 vCPUs (AMD EPYC).", "r²SCAN+rVV10 force constants in VASP (100 atoms): 534 s on 16 vCPUs (AMD EPYC)."]}